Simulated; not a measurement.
{"formula": "Ca2GaAlO5", "space_group": "Cmc2_1", "property": "refractive index and optical absorption", "method": {"name": "r²SCAN by independent particles, moved to HSE06's gap, without excitons, local fields, phonons or spin–orbit coupling", "program": "dft", "known_error": "In our tests on 54 crystals with direct gaps over 1.2 eV, it missed the refractive index measured below the gap by 3% on average, while Abbe numbers were about a quarter too high, and absorption near the edge was often only half the measured."}, "notes": ["The remaining notes are on the crystal's structure and ground state.", "The gap in r²SCAN is typically 20 to 30% too narrow, by our tests."], "caution": "The crystal's structure or ground state is in some doubt; see the notes after the results.", "values": {"refractive_index_at_long_wavelengths": 1.83, "electronic_permittivity": 3.36, "refractive_index_at_589_nm": 1.86, "refractive_index_at_589_nm_by_polarisation": {"along a": 1.87, "along b": 1.86, "along c": 1.84}, "birefringence_at_long_wavelengths": 0.032, "birefringence_at_589_nm": 0.033, "abbe_number": 50, "onset_of_direct_absorption_at_1_per_μm_eV": 5.47, "onset_above_band_gap_eV": 0.24, "onset_of_direct_absorption_at_10_per_μm_eV": 6.28, "direct_absorption_at_589_nm_per_μm": 0, "efficiency_of_an_ideal_solar_cell_0.5_μm_thick_by_direct_absorption_percent": 0.0}, "structure": {"cell": {"a": 3.118, "b": 12.5, "c": 10.333}, "sites": [["Ca", "4a", 0, 0.0959, 0], ["Ca", "4a", 0, 0.1471, 0.3735], ["Ga", "4a", 0, 0.2203, 0.6514], ["Al", "4a", 0, 0.4671, 0.2252], ["O", "4a", 0, 0.0549, 0.6424], ["O", "4a", 0, 0.2759, 0.0209], ["O", "4a", 0, 0.3138, 0.2702], ["O", "4a", 0, 0.3761, 0.6766], ["O", "4a", 0, 0.4946, 0.8892]], "relaxed_in": "r²SCAN", "starting_structure": "a calculated one from the Alexandria database"}, "ground_state": {"method": "r²SCAN", "program": "dft", "energy_above_hull_meV_per_atom": 64, "magnetic_order": "none"}, "notes_on_the_results": {"notes": ["Every transition is moved up by 1.01 eV, which makes the least direct gap 5.41 eV, as in HSE06. The band gap in HSE06 is 5.23 eV, and without phonons nothing is absorbed between the two.", "The transition across r²SCAN's least direct gap, at Γ, is allowed: its Kane energy 2|p|²/m is 1.78 eV, as a mean over polarisations (0.00 along a, 0.00 along b and 5.3 along c). That is summed over the 2 transitions within about 0.03 eV of the lowest. Another strong transition lies only 0.10 eV higher, and isn't counted.", "Some polarisation reaches 1 per μm at 5.42 eV, and at 5.53 eV all of them do, a spread of 0.11 eV. By axis, it is first reached at 5.53 eV along a, 5.51 eV along b and 5.42 eV along c.", "Up to 12 eV, the mean ε₂, smoothed by 0.1 eV, has peaks of 4.6 at 9.6 eV and 4.7 at 11.1 eV.", "The onsets share the error of HSE06's gap. In our tests on crystals other than halides to which it gave 4 to 6 eV, HSE06 missed 14 measured band gaps by 0.4 eV on average, nearly always too narrow, and 28 edges of absorption by as much, either way.", "The remaining notes are on the crystal's structure and ground state.", "The crystal lies 64 meV per atom above another structure of this formula, one from OQMD in space group Ima2."]}, "run_times": {"this_property": ["HSE06 single point with band energies (18 atoms, 24 k-points, bands at 4 k-points): 26 s on 16 vCPUs (Intel Xeon).", "r²SCAN single point with independent-particle optics (18 atoms, 96 k-points, 134 bands, k·p interpolation between the k-points): 2.4 min on 4 vCPUs (Intel Xeon).", "r²SCAN single point with independent-particle optics (18 atoms, 96 k-points, 1 k-point for the optics, 49 empty bands): 54 s on 4 vCPUs (Intel Xeon).", "Together these used 20 vCPU-minutes."]}}